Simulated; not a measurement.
{"formula": "Mn3SnN", "space_group": "Pm-3m", "property": "surface energy and work function", "of": {"face": "(1 1 0)", "terminations": ["2 Mn, with MnSnN at 1.42 Å beneath it as cut", "MnSnN, with 2 Mn at 1.42 Å beneath it as cut"]}, "method": {"name": "r²SCAN on a slab", "program": "dft", "known_error": "In our r²SCAN tests on four faces of Fe and Ni, work functions were 0.25 to 1.0 eV too low, and Fe's mean surface energy matched measurement; other magnets' are untested."}, "notes": ["The slab was started in the crystal's magnetic order, and no other was tried at the face.", "The surface stress is rough: in our test on one face of a metal, it went from 0.8 to 1.9 N/m with the mesh and the thickness.", "The moments are sizes, for each element's outermost atoms, however deep those lie. Each is within a sphere whose radius is about 0.4 of its atom's shortest bond, so a change in that bond at the face changes the value by that alone.", "The cut breaks 25.1 Mn–Mn (2.85 to 2.93 Å), 25.1 Mn–Sn (2.85 to 2.93 Å) and 8.4 Mn–N (2.04 Å) bonds per nm², for the two new faces together.", "The slab's two sides differ, so its energy and stress are their means, and any pair of numbers is in the order of the terminations.", "The slab is bare and stoichiometric. A learned potential (PET-OMat) chose its cut and starting positions, from which r²SCAN relaxed it, with its middle held. A reconstruction may have been missed, and no other thickness was tried.", "The values leave out spin–orbit coupling.", "The remaining notes are on the crystal's structure and ground state.", "A non-collinear magnetic order, of which none was calculated, may be lower.", "r²SCAN can give a metal moments that are too large, or that the real one lacks, and can choose the wrong order.", "r²SCAN's large moments on Mn made several metals' volumes over 5% too large in our tests."], "caution": "The crystal's structure or ground state is in some doubt; see the notes after the results.", "values": {"mean_surface_energy_J_per_m2": 1.27, "work_function_eV": [3.94, 4.36], "mean_tensile_surface_stress_averaged_over_directions_N_per_m": 1.3, "outer_atoms_move_out_from_slab_middle_A": [{"Mn": -0.04}, {"Mn": 0.01, "Sn": 0.12, "N": -0.17}], "moment_within_spheres_of_topmost_atoms_μB": [{"Mn": 3.6}, {"Mn": 3.47}], "their_moment_within_spheres_in_the_crystal_μB": [{"Mn": 3.17}, {"Mn": 3.17}]}, "structure": {"cell": {"a": 4.087}, "sites": [["Mn", "3c", 0, 0.5, 0.5], ["Sn", "1a", 0, 0, 0], ["N", "1b", 0.5, 0.5, 0.5]], "relaxed_in": "r²SCAN", "starting_structure": "a measured one from the Crystallography Open Database", "slab": {"atoms": 40, "thickness_A": 11.4, "surface_cell": {"a": 5.86, "b": 8.17, "gamma": 87.7}}}, "ground_state": {"method": "r²SCAN", "program": "dft", "energy_above_hull_meV_per_atom": 0, "magnetic_order": "antiferromagnetic", "kind_of_order_is_decided_in_this_method": false}, "notes_on_the_results": {"notes": ["Another cut of this face gives 1.18 J/m².", "The remaining notes are on the crystal's structure and ground state.", "The magnetic order is undecided, since the lowest states are too close to rank with confidence.", "In its magnetic order, a distortion strains the crystal by up to 2.7%, which is averaged out in the structure that is given."]}, "run_times": {"this_property": ["The learned potential PET-OMat, first guess at the structure, which DFT may not use (10 atoms): 13 s on 4 vCPUs (AMD EPYC).", "The learned potential PET-OMat, screening and relaxations of candidate slabs, 3 runs (at most 96 atoms): from 45 s (1 face) to 1.9 min (7 faces) on 16 vCPUs, summing to 3.6 min.", "r²SCAN relaxation in a fixed cell, 5 runs (spin-polarised, cell with vacuum): from 64 s (30 atoms, 49 k-points, 5 steps) to 7.6 min (60 atoms, 28 k-points, 6 steps) on 16 vCPUs (AMD EPYC), summing to 15 min.", "r²SCAN single point, 8 runs (spin-polarised): from 39 s (10 atoms, 1,400 k-points) to 4.7 min (40 atoms, 70 k-points, cell with vacuum) on 16 vCPUs (AMD EPYC), summing to 16 min.", "r²SCAN single point (60 atoms, 60 k-points, spin-polarised, cell with vacuum): 4.4 min on 32 vCPUs (AMD EPYC).", "Together these used 12 vCPU-hours.", "These runs were for 5 cuts of its faces together."]}}